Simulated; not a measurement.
{"formula": "BiVO4", "space_group": "I4_1/amd", "property": "point defect", "of": {"defect": "V vacancy"}, "method": {"name": "HSE06 supercell at one k-point, with the atoms held where r²SCAN left them after a search in PBEsol, and corrected for its size", "program": "VASP 6.6.1, with our DFT code for the band gap and the permittivities, and pydefect 0.10.1 for the correction", "known_error": "This sort of defect wasn't checked systematically, but donors' levels deeper than 0.1 eV were 0.3 eV from measured ones on average, and anion vacancies' 0.5 eV."}, "notes": ["Charges from +3 to −5 were calculated, in a supercell of 48 atoms whose images lie 9.7 Å apart. There, at one mean-value k-point, away from Γ, VASP relaxed 61 defect structures with PBEsol, and then, with r²SCAN, the best at each charge that the defect held. A relaxation stops, often at its first step in the second functional, once it is predicted to gain under 4 meV more in the first or 8 meV in the second, and that gain is counted. One that runs out of steps may have up to 50 meV left. The size correction (after Kumagai and Oba) uses a static permittivity of 49 to 52 by axis.", "Only the nearest neighbours are listed, so longer bonds may be left out.", "In such a compound of Bi and V, HSE06's gap may be too wide as well as too narrow, and the levels' depths err with it.", "The remaining notes are on the crystal's structure and ground state.", "With spin–orbit coupling a gap in r²SCAN is usually too narrow, so it needn't be nearer the real one than the gap without."], "caution": "Some of these results are doubtful; see the notes after them.", "values": {"host_band_gap_eV": 3.74, "stable_charges": null, "transition_levels": [{"charges": "+3/+2", "above_valence_band_eV": 0.41, "below_conduction_band_eV": 3.33}, {"charges": "+2/+1", "above_valence_band_eV": null, "below_conduction_band_eV": null}, {"charges": "+1/-5", "above_valence_band_eV": null, "below_conduction_band_eV": null}]}, "structure": {"origin_choice": 2, "cell": {"a": 7.303, "c": 6.441}, "sites": [["Bi", "4a", 0, 0.75, 0.125], ["V", "4b", 0, 0.25, 0.375], ["O", "16h", 0, 0.0689, 0.2059]], "relaxed_in": "r²SCAN", "starting_structure": "a measured one from the Crystallography Open Database"}, "ground_state": {"method": "r²SCAN", "program": "our DFT code", "energy_above_hull_meV_per_atom": 0, "magnetic_order": "none"}, "notes_on_the_results": {"notes": ["VASP then ran HSE06 on ten of the defect's structures and on the perfect cell, with the atoms held. Those are the states that were stable in r²SCAN or might become so, and the hybrid hasn't tested any other charge. The valence-band top is the perfect cell's highest level, moved by r²SCAN's step from its k-point to the true top, and the gap of 3.7 eV is HSE06's by our DFT code. These values leave out spin–orbit coupling, which narrows the ground state's gap by 0.20 eV.", "The study in r²SCAN has these doubts. The closed shell at a charge of +1 came out unstable beside a stable open one, from whose structure it wasn't started. So a lower form or spin of it may have been missed, and its energy and levels aren't settled. The hybrid ran only on its structures, so a level beside a charge of +1 isn't settled here either.", "As the Fermi level rises through the gap, the defect's charge seems to go from +3 to +2, then +1, then −5. (+3/+2) lies 0.41 eV above the valence-band top and 3.33 eV below the conduction-band bottom. (+2/+1) isn't settled, and came out 1.57 eV above the valence-band top and 2.17 eV below the conduction-band bottom. (+1/−5) isn't settled, and came out 1.63 eV above the valence-band top and 2.11 eV below the conduction-band bottom. It takes more than one electron at once (negative U), and there the charge 0 lies 0.22 eV higher, −1 lies 0.51 eV higher, −2 lies 1.12 eV higher, −3 lies 1.29 eV higher and −4 lies 1.07 eV higher.", "Counting from the valence-band top, the study from r²SCAN's energies, in the same gap, has (+3/+2) at 0.88 eV; (+2/−5) at 1.54 eV. Not all of that study's levels are settled.", "At a charge of −5, its 4 nearest O (at first 1.71 Å away) move about 0.2 Å outwards. At a charge of +1, one O atom nearby moves 1.6 Å, into the empty site, and then has 2 O at 1.43 to 1.46 Å, while one other O atom moves 1.5 Å towards the site, and 4 atoms have between them formed 3 O–O bonds of 1.43 to 1.46 Å. At a charge of +2, with one unpaired electron and 78% of the atoms' spin on two O, one O atom nearby moves 2.2 Å, into the empty site, and then has 1 O at 1.28 Å, while one other O atom moves 1.9 Å, and 4 atoms have between them formed 2 O–O bonds of 1.27 Å. At a charge of +3, one O atom nearby moves 2.1 Å, into the empty site, and then has 1 O at 1.24 Å, while one other O atom moves 1.8 Å, and 4 atoms have between them formed 2 O–O bonds of 1.24 Å.", "At a charge of +2, HSE06 leaves a force of 1.6 eV/Å, net of any in the perfect cell, on an atom, so that state might gain up to some tenths of an eV by relaxing.", "At a charge of −3 or above, the vacancy's holes can bond the anions around it in many ways. So further starting structures brought those anions together, or moved one towards the empty site. The most promising new structures, if any, were also relaxed in r²SCAN, and count where it finds them clearly lower. A still lower one isn't ruled out. At a charge of −5 the correction for the cell's size is −1.1 eV. It takes the charge as a point, and hasn't been tested here at so high a charge, so what rests on that state is less sure than usual.", "Another form of this crystal is 1 meV per atom lower, so this one may be unstable to a distortion that this supercell can't hold.", "The remaining notes are on the crystal's structure and ground state.", "Without spin–orbit coupling, a wide gap in r²SCAN of an oxide of Bi is typically within about 10% of the measured edge of absorption."]}, "run_times": {"this_property": ["Our DFT code, r²SCAN single point (12 atoms, 4×4×4 k-mesh): 8 s on 4 vCPUs (AMD EPYC).", "Our DFT code, HSE06 single point with band energies (12 atoms, 4×4×4 k-mesh, bands at 3 k-points): 38 s on 16 vCPUs (AMD EPYC).", "Our DFT code, r²SCAN single point with band energies (12 atoms, 5×5×5 k-mesh, bands at 4 k-points): 7 s on 4 vCPUs (AMD EPYC).", "Our DFT code, r²SCAN DFPT Γ-point phonons, permittivity and Born charges with their ground state (12 atoms, 5×5×5 k-mesh, further k-points of its own for the field's response): 34 s on 16 vCPUs (AMD EPYC).", "pydefect, finite-size charge corrections, 84 runs: 2 to 4 s each on 4 vCPUs, summing to 3.3 min.", "Its runs, timed or not, include those on the perfect crystal, and the semilocal search for the defect's structures."]}}